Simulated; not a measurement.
{"material": "amorphous Si₂₉Se₄₀Te₃₁", "nominal_atomic_percent": {"Se": 40.0, "Si": 29.0, "Te": 31.0}, "how_its_cells_were_made": "A learned potential (a NEP) cooled 6 melts of about 100 atoms (starting temperature 1200 K) at 0.7 K/ps, under 0.3 GPa, and another, PET-MAD, annealed them. VASP, in r²SCAN+rVV10 without spin, then relaxed each glass's atoms and volume at 0 K. The melts were cooled under a load, which was chosen to bring six trial glasses near their measured densities. So fast a quench leaves more disorder than a real glass has, and the composition may really crystallise or unmix.", "cell": "Number 3 of 6. One cell's values scatter about the glass's.", "atoms_in_the_cell": {"Se": 40, "Si": 29, "Te": 31}, "structure": {"method": "A learned potential's quench, last relaxed in r²SCAN+rVV10 by our DFT code.", "cubic_cell_side_angstrom": 15.179, "positions_angstrom": {"Se": [[2.84, 8.14, 9.47], [12.52, 11.27, 0.77], [7.09, 6.82, 13.38], [5.96, 13.24, 4.66], [11.06, 5.63, 7.82], [6.22, 8.06, 10.25], [0.52, 7.33, 12.42], [11.82, 2.41, 6.35], [4.61, 5.13, 8.22], [6.37, 12.53, 12.15], [3.88, 5.65, 12.19], [9.37, 12.74, 2.51], [2.52, 7.47, 0.61], [11.93, 8.57, 5.64], [0.66, 10.38, 14.53], [4.97, 10.58, 7.29], [1.22, 5.03, 9.64], [12.37, 13.99, 7.96], [2.02, 3.22, 6.22], [9.08, 6.68, 4.79], [0.25, 10.96, 10.59], [11.87, 0.45, 3.13], [9.97, 7.81, 10.96], [3.04, 13.69, 6.55], [12.15, 12.12, 4.65], [9.44, 14.76, 5.52], [2.47, 5.01, 3.04], [10.17, 1.66, 9.59], [7.33, 10.11, 4.35], [12.34, 1.02, 12.24], [5.47, 7.51, 5.76], [1.81, 7.0, 6.23], [14.08, 13.16, 12.92], [8.24, 4.84, 10.28], [9.17, 3.03, 3.9], [8.64, 8.69, 7.64], [8.63, 0.31, 12.99], [11.45, 14.49, 15.03], [12.72, 9.66, 12.43], [11.85, 10.64, 8.89]], "Si": [[4.29, 3.64, 6.52], [7.9, 6.89, 11.23], [14.58, 10.97, 12.7], [5.64, 13.91, 10.46], [12.16, 2.43, 10.44], [2.92, 12.15, 2.93], [5.15, 12.81, 6.77], [13.47, 9.77, 10.28], [4.23, 15.14, 1.07], [10.56, 1.42, 4.72], [13.55, 13.03, 6.23], [3.74, 13.78, 4.37], [10.34, 0.27, 11.42], [10.79, 13.81, 3.95], [2.6, 6.23, 8.22], [13.38, 13.22, 15.1], [7.64, 8.23, 5.62], [1.81, 8.51, 13.89], [13.09, 9.43, 7.4], [0.99, 6.0, 1.56], [8.5, 13.21, 12.61], [2.16, 6.59, 11.02], [13.23, 0.79, 7.18], [10.22, 7.39, 6.64], [5.23, 9.72, 5.19], [5.22, 7.49, 12.23], [10.6, 12.52, 0.6], [1.34, 5.07, 5.05], [10.3, 5.77, 9.99]], "Te": [[3.14, 0.75, 3.23], [0.39, 12.14, 3.03], [8.82, 11.45, 14.38], [14.93, 15.03, 5.57], [14.01, 7.71, 8.96], [5.67, 1.09, 11.39], [5.45, 1.6, 7.34], [6.65, 1.62, 4.8], [12.09, 4.75, 11.43], [10.95, 4.54, 2.57], [3.26, 1.84, 10.25], [3.26, 9.76, 3.64], [6.75, 0.27, 1.05], [10.18, 13.04, 10.76], [14.2, 2.44, 0.77], [4.08, 12.64, 0.74], [5.67, 4.21, 4.49], [14.99, 10.96, 6.66], [0.39, 4.52, 14.79], [3.09, 1.32, 14.45], [1.87, 14.89, 11.24], [6.87, 2.84, 15.14], [14.34, 7.07, 2.94], [6.98, 13.62, 8.32], [4.28, 3.5, 0.45], [3.35, 12.93, 10.02], [14.21, 2.26, 8.97], [3.95, 9.53, 13.01], [0.05, 14.26, 1.31], [11.62, 3.28, 0.28], [14.06, 4.84, 4.54]]}}, "density": {"method": "The volume that VASP's r²SCAN+rVV10 gave after the learned potential's quench.", "known_error": "It was about 4% under the measured density in 32 chalcogenide glasses and films.", "g_per_cm3": 3.76}, "thermal_conductivity": {"method": "Calculated by the harmonic theory of Allen and Feldman, in r²SCAN+rVV10 without spin, by our plane-wave PAW DFT code. That relaxed the cell's atoms again at its volume, to 0.003 eV/Å, and found its force constants by perturbation theory, at 300 eV and Γ. They were interpolated to 4×4×4 wavevectors, with the long-ranged forces of the Born charges. A mode's diffusivity sums its couplings to the others by the heat flux, and we gave that sum's delta function a Gaussian's standard deviation of 0.42 meV, which is four spacings of the lower half of the modes. The modes have Bose–Einstein statistics, and the structure is frozen at every temperature. Anharmonicity, the long free paths of sound waves, any electrons' heat and a film's interfaces are left out.", "known_error": "It usually reads low, and it failed its check on changes. For about 35 chalcogenide glasses and films at room temperature, it gave a median of about 0.75 of the measured value, and 0.6 to 1.15 for eight in ten. Most bulk selenides read about 0.7, as did Ge₂Sb₂Te₅, the best-measured film, while one laboratory's films and two Te-rich glasses mostly read high. It followed the changes among bulk Ge–Ga–Se glasses, but among like tellurides it did worse than assuming none. Other temperatures are unchecked, and many such glasses soften or crystallise below 600 K.", "at_300_k_w_per_m_k": 0.113, "along_x_y_and_z_at_300_k_w_per_m_k": [0.111, 0.0959, 0.133], "by_temperature_w_per_m_k": {"100 K": 0.0965, "150 K": 0.104, "200 K": 0.109, "250 K": 0.111, "300 K": 0.113, "400 K": 0.115, "500 K": 0.116, "600 K": 0.117}}, "dielectric_response": {"method": "Perturbation theory in r²SCAN+rVV10 by our DFT code, on one shifted k-point, with the ions' part from the harmonic modes at Γ. One soft mode can dominate that part in a cell.", "known_error": "These weren't checked against measurements, and defect levels in a quenched cell's gap can inflate them. In 99 chalcogenide cells the electronic constant was a median 6% above that of a method in VASP, and the static one 9%.", "electronic_dielectric_constant": 5.64, "static_dielectric_constant": 7.14, "mean_born_charges_e": {"Se": -1.18, "Si": 2.1, "Te": -0.45}}, "run_times": ["r²SCAN+rVV10 relaxation, perturbation theory with a field and Allen–Feldman sums in our DFT code (100 atoms): 1,048 s on 16 vCPUs (AMD EPYC)."]}